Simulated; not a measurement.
{"formula": "KNd(SO4)2·H2O", "space_group": "P2_1/c", "property": "point defect", "of": {"defect": "interstitial K"}, "method": {"name": "r²SCAN supercell at one k-point, searched from several starting structures in PBEsol, relaxed in VASP, given its energies by single points in our DFT code, corrected for its size, and set against HSE06's band edges", "program": "VASP 6.6.1 for the supercells' structures, with our DFT code for their energies, our DFT code for the band edges and the permittivity, and pydefect 0.10.1 for the correction", "known_error": "This sort of defect wasn't checked systematically, but donors' levels deeper than 0.1 eV were 0.4 eV from measured ones on average, and anion vacancies' 0.6 eV; formation energies were 0.5 eV off for Schottky and Frenkel pairs, nearly all in halides, and a like calculation of neutral oxygen vacancies was 0.8 eV off. All those tests but the oxygen vacancies' had VASP's energies for the supercells, and not our DFT code's. The cells weren't relaxed again in our DFT code, which would usually change the energies only slightly. A capture's relaxation and emission peak are more sensitive to that."}, "notes": ["Charges from +1 to −1 were calculated, in a supercell of 120 atoms whose images lie 10.5 Å apart. There, at one mean-value k-point, away from Γ, VASP relaxed eight defect structures with PBEsol, and then, with r²SCAN, the best at each charge that the defect held. A relaxation stops, often at its first step in the second functional, once it is predicted to gain under 4 meV more in the first or 8 meV in the second, and that gain is counted. One that runs out of steps may have up to 50 meV left. The size correction (after Kumagai and Oba) uses a static permittivity of 6.6 to 8.0 by axis.", "Aligned by the mean electrostatic potential, HSE06's valence-band top lies 0.83 eV below r²SCAN's, and its conduction-band bottom 0.33 eV above r²SCAN's, whose gap is 6.37 eV with the supercell's settings. The 4f electrons of Nd are held in the core, so any band edge, level or trapping that they would bring is left out. Unless it is said below, a deep level stays put while those edges move, so its depth changes by that edge's shift.", "Only its likeliest places were calculated, so a lower one may have been missed. Only the nearest neighbours are listed, so longer bonds may be left out. HSE06 often makes so wide a gap too narrow, by a few tenths of an eV or, in the widest, by over 2 eV, so levels may lie further from one edge or both than is given, and one just inside the true gap may be missed. The edges' error also passes into the formation energies of charged states, and of those with a shallow or localised carrier.", "The remaining notes are on the crystal's structure and ground state.", "Nd is calculated as trivalent, with its 4f electrons held in the core, so their moment and levels are left out. Its PAW file is pslibrary's, regenerated with an added f projector that was set by agreement with VASP.", "The gap in r²SCAN is usually too narrow, but the 4f levels that are left out, above all Pr's and Tb's, can really lie inside a wide gap, and make the real one narrower still."], "values": {"host_band_gap_eV": 7.53, "stable_charges": [1, 0], "further_charges_may_be_stable": true, "transition_levels": [{"charges": "+1/0", "above_valence_band_eV": 5.32, "below_conduction_band_eV": 2.21, "kind": "electron localised at the defect"}], "formation_energy_with_fermi_level_at_valence_band_top_eV": {"+1": -2.41, "0": 2.91}, "formation_energy_with_fermi_level_in_mid_gap_eV": 1.36, "growth_for_these_energies": {"favours_the_defect": "most", "chemical_potentials_from_elements_at_0_K_eV": {"K": -2.89}, "in_equilibrium_with": ["H₂ gas at 1000 K and 1 bar", "solid H₂O from the Materials Project", "solid KNd(SO₄)₂ from the Materials Project", "solid Nd(OH)₃ from the Materials Project", "solid K₂SO₄ from the Materials Project"]}, "opposite_growth": {"chemical_potentials_from_elements_at_0_K_eV": {"K": -3.88}, "in_equilibrium_with": ["O₂ gas at 1000 K and 1 bar", "solid H₂O from the Materials Project", "solid KNd(SO₄)₂ from the Materials Project", "solid (H₅O₂)₂(SO₄)·4H₂O from the Materials Project", "solid Nd₂(SO₄)₃·8H₂O from the Materials Project"], "adds_to_formation_energy_eV": 0.99}, "unpaired_electrons": {"+1": 0, "0": 1}, "capture_of_a_carrier": {"charge_before": 0, "captures": "hole", "zero_phonon_line_eV": 5.32, "relaxation_energy_eV": 3.82, "mean_phonon_energy_meV": 62, "huang_rhys_factor": null, "classical_barrier_to_nonradiative_capture_eV": 0.15, "emission_peak_if_radiative_eV": 1.5, "emission_width_at_300_K_eV": 1.25}}, "structure": {"cell": {"a": 10.061, "b": 8.497, "c": 10.285, "beta": 118.18}, "sites": [["K", "4e", 0.2149, 0.1845, 0.1907], ["Nd", "4e", 0.2653, 0.6602, 0.0363], ["H", "4e", 0.2734, 0.5147, 0.4254], ["H", "4e", 0.4015, 0.4937, 0.5868], ["S", "4e", 0.0467, 0.6313, 0.1771], ["S", "4e", 0.4822, 0.687, 0.8923], ["O", "4e", 0.0483, 0.746, 0.0688], ["O", "4e", 0.0668, 0.7112, 0.3122], ["O", "4e", 0.0994, 0.049, 0.3868], ["O", "4e", 0.1743, 0.5211, 0.2113], ["O", "4e", 0.3027, 0.5412, 0.5278], ["O", "4e", 0.3329, 0.6082, 0.8333], ["O", "4e", 0.4036, 0.0831, 0.6128], ["O", "4e", 0.4671, 0.6742, 0.2983], ["O", "4e", 0.4755, 0.2634, 0.9555]], "relaxed_in": "r²SCAN", "starting_structure": "a calculated one from the Materials Project"}, "ground_state": {"method": "r²SCAN", "program": "our DFT code", "energy_above_hull_meV_per_atom": 2, "magnetic_order_without_4f_moments": "none"}, "notes_on_the_results": {"notes": ["The formation energies and levels are from single points in our DFT code with r²SCAN, at the same k-point, on the structures that VASP relaxed: the perfect cell's and the defect's at charges of +1, 0 and −1, and also as the trapped electron distorts it. The elements' energies are our DFT code's too, as the chemical potentials are. The structures, the spins, the orbitals that decide which states count and the relaxation that follows a capture are VASP's. So are r²SCAN's own gap and band edges above, and the energy by which the perfect crystal traps a carrier, which therefore compares only roughly with the energies here. Our DFT code holds the 4f electrons of Nd in the core too, with an f projector that was set by agreement with VASP.", "At the level (+1/0) the electron is localised in an antibonding orbital around one O (one with 1 K, 1 Nd and 1 S neighbours). Its energy is taken from the orbital that it fills, in the distorted cell with that orbital empty, since r²SCAN would spread it out, and moves with the conduction-band bottom from r²SCAN to HSE06. It isn't known whether the defect can turn negative, since no starting structure put a second electron into the first one's distortion.", "At a charge of +1, it has 5 O at 2.51 to 2.89 Å and 1 K at 3.02 Å. At a charge of 0 the defect has the localised electron. 33% of its orbital is on one O, with 27% on one S and 25% on another O nearby. The first O's bond to S, of 1.49 Å, lengthens by 0.30 Å, its bond to Nd, of 2.67 Å, shortens by 0.23 Å, and its bond to K, of 2.99 Å, shortens by 0.07 Å. The O moves 0.43 Å relative to those neighbours. Farther out, one K at 3.74 Å moves most, by 1.07 Å.", "These energies put the crystal 2 meV per atom above its competing phases of other formulas, which is within the functional's error, so it is taken as level with them, which narrows the chemical potentials' range or fixes them. From its element at 0 K, whatever else that would form, it costs 2.89 eV less.", "At a charge of 0 the defect can capture a hole from the valence-band top, which frees 5.32 eV. The atoms then move, and give 3.82 eV to phonons, so the emission peaks at 1.50 eV. Of that relaxation, 0.41 eV is the correction for the cell's size, mostly for the ions' polarisation beyond it. The motion and its forces are only those within the cell. By the forces that set off that motion, the phonons' mean energy is 62 meV, and so the Huang–Rhys factor is 62. That makes the band 1.14 eV wide at half its height in the cold, and 1.25 eV at 300 K. The two states' parabolas cross 0.15 eV up, which is the classical barrier to capture without light. Any error in HSE06's gap passes into these energies. Stiff modes rule the phonons' mean energy, and far softer ones may rule the atoms' motion, so that Huang–Rhys factor can't be trusted. The hole is taken from its band's edge, though by this method it first traps itself in this crystal, by 1.20 eV, which would lower the zero-phonon line by as much. In our tests in GaN, this method's emission peaks were 0.15 to 0.9 eV too low.", "By this method an electron also traps itself in the perfect crystal, by 0.92 eV, so no more than the rest of its depth binds it to the defect.", "H₂ and O₂ are taken as no richer than at 1000 K and 1 bar, and all else is at 0 K. With the Fermi level less than 2.41 eV above the valence-band top its energy is below zero, so it would form until it had pushed the Fermi level back."]}, "run_times": {"this_property": ["Our DFT code, r²SCAN single point (60 atoms, 16 k-points): 17 s on 16 vCPUs (Intel Xeon).", "Our DFT code, HSE06 single point (60 atoms, 8 k-points): 2.2 min on 32 vCPUs (AMD EPYC).", "Our DFT code, r²SCAN single point with band energies (60 atoms, 36 k-points, bands at 4 k-points): 14 s on 16 vCPUs (AMD EPYC).", "Our DFT code, r²SCAN DFPT Γ-point phonons, permittivity and Born charges with their ground state (60 atoms, 16 k-points): 63 min on 16 vCPUs (AMD EPYC).", "pydefect, finite-size charge corrections, 17 runs: 2 to 4 s each on 4 vCPUs, summing to 47 s.", "Our DFT code, r²SCAN single point, 5 runs (1 k-point): from 31 s (120 atoms) to 2.3 min (121 atoms, spin-polarised) on 16 vCPUs (Intel Xeon), summing to 5.1 min.", "Our DFT code, r²SCAN single point with band energies (60 atoms, 36 k-points, bands at 12 k-points): 45 s on 16 vCPUs (Intel Xeon).", "Its runs, timed or not, include those on the perfect crystal, and any on an element, but not those behind its hull of competing phases."]}}